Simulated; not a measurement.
{"pair": "Co–Ni", "atomic_numbers": [27, 28], "series": ["Short-range repulsion between Co and another atom", "Short-range repulsion between Ni and another atom"], "about": "The energy of two neutral atoms as they're pushed together, over that of the separate atoms in the same method. It sets how an ion scatters and slows in plasma etching, sputtering and implantation. Each value is that of the lowest electronic state found with the nuclei at rest. A real collision can be too fast to stay in that state, and can eject electrons, and in a solid the neighbours change the last few eV.", "method": "All-electron calculations in PySCF, spin-unrestricted, with scalar relativity (spin-free X2C), Gaussian nuclei, density fitting and no spin–orbit coupling. The basis is Dyall's uncontracted all-electron triple-zeta one, to which we added even-tempered diffuse functions, and d and f functions in its gaps. It has no counterpoise correction. Of the functionals, r²SCAN is the main one, and only ωB97M-V has a term for dispersion.", "search": "At each distance r²SCAN searched the spins and the numbers of filled σ, π, δ and φ orbitals, in the like double-zeta basis, with real orbitals and the symmetry C2v. It moved one electron at a time, tried the neighbouring distances' configurations and orbitals, and tried opposite spins on the two atoms. The other methods ranked up to twelve of its configurations within 2 eV of its lowest, in that basis. Its own lowest few and each of theirs were then run in the triple-zeta basis, where each method gives its lowest. They all start from r²SCAN's orbitals, so they can miss a state that it puts higher or lacks, as where Hartree–Fock would part the two spins further, or slide into another of the same symmetry. No solution's stability was tested, so one may be a saddle point, and too high. For each free atom, up to eight within 2 eV were run in every method. A d-block atom was also run from every high-spin filling of its s and d orbitals, and of their hybrids. Under about 100 eV, Hartree–Fock then made a like search of its own for the pair, and gives the lower of its two results. MP2 and CCSD(T) weren't run on that search's states.", "correlated_methods": "CCSD(T) is unrestricted MP2 in the triple-zeta basis, plus the difference between CCSD(T) and MP2 in the double-zeta one, without its highest empty orbitals. For the pair it's the lowest over the configurations that are lowest in r²SCAN, ωB97M-V or MP2. A run with an amplitude over 0.6 has broken down, and isn't counted, for the pair or for an atom. CCSD(T) also needs the same Hartree–Fock determinant in both bases. So under 100 eV it isn't given where a jump in the difference between their MP2 correlation energies suggests otherwise, as at about 0.2% of points. MP2 and CCSD(T) correlate the outer 35 of the 55 electrons, and are given only at distances where a gap still lies between those and the rest. In MP2 tests of four heavy pairs that freeze shallow shells, that raised the repulsion by up to 4% at 20 to 110 eV, and by up to 16% at a few eV.", "formulas": "ZBL, Kr–C and Molière aren't calculations of this pair. They're the general screened Coulomb formulas that simulators of sputtering and implantation use, with the last two on Firsov's screening length, as in SDTrimSP's manual (Mutzke et al., report IPP 2019-02).", "numerical_checks": "A sample of 89 pairs was searched again, about twice as widely. Atoms with open d shells are the hardest to search, and there is one such atom in 39 of those pairs, and two in 14. Of the sample's 1845 distances, the second search was over 0.05 eV lower at 5 (at worst by 0.08 eV, for Mg–La at 2.2 Å, or 4% of its energy of 2.11 eV), and the first at 4 (at worst by 0.12 eV, for Br–Zr at 2 Å, or 7.1% of its energy of -1.67 eV). At 24 test geometries of 12 pairs, a much finer grid, exact integrals on the same density, and dropping fewer nearly dependent functions each moved r²SCAN's repulsion by at most 0.004 eV, and at most 0.7%.", "lab_check": "This sort of pair hasn't been checked against measurements, which we have only for pairs of noble gases. Pairs of noble gases missed our check against 26 curves of 14 pairs, which were fitted to the scattering of fast beams between 1954 and 1974, and mostly come from one review (Leonas, Sov. Phys. Usp. 15, 266 (1973)). At the middles of those curves, from 0.4 to 78 eV, r²SCAN's closest approach is off by a mean 5.4% (the mark was 5%, the signed mean is +3.7% and the worst 13%), CCSD(T)'s by 5.4% and the ZBL formula's by 9.7%. In its changes between pairs, of a mean 0.61 Å, r²SCAN is off by 21% (the mark was a third), with the right sign in 219 of the 222 over 0.1 Å.", "doubts": ["CCSD(T) puts the free Co atom's configuration that is lowest in r²SCAN 0.6 eV over another. So the two methods' curves end in unlike atoms, and r²SCAN's last few eV are less sure, as are the formulas' errors against them.", "Some of these results are doubtful; see the notes after them."], "free_atoms_in_r²SCAN": {"Co": {"spin": 3, "highest_filled_level_eV": -4.22}, "Ni": {"spin": 2, "highest_filled_level_eV": -5.01}}, "energies_eV": [{"distance_Å": 0.25, "r²SCAN": 8058.6, "LDA": 8040.9, "PBE0": 8054.1, "ωB97M-V": 8059.0, "Hartree–Fock": 8061.4, "MP2": 8062.3, "CCSD(T)": 8060.3, "ZBL": 8207.1, "Kr–C": 8243.4, "Molière": 8191.7}, {"distance_Å": 0.3, "r²SCAN": 5208.5, "LDA": 5193.3, "PBE0": 5205.4, "ωB97M-V": 5209.4, "Hartree–Fock": 5213.9, "MP2": 5212.6, "CCSD(T)": 5211.2, "ZBL": 5347.3, "Kr–C": 5424.0, "Molière": 5561.9}, {"distance_Å": 0.35, "r²SCAN": 3553.5, "LDA": 3540.6, "PBE0": 3551.0, "ωB97M-V": 3554.6, "Hartree–Fock": 3558.2, "MP2": 3557.2, "CCSD(T)": 3555.7, "ZBL": 3634.7, "Kr–C": 3715.0, "Molière": 3953.0}, {"distance_Å": 0.4, "r²SCAN": 2475.0, "LDA": 2465.6, "PBE0": 2472.9, "ωB97M-V": 2476.0, "Hartree–Fock": 2477.6, "MP2": 2477.4, "CCSD(T)": 2476.1, "ZBL": 2553.7, "Kr–C": 2623.2, "Molière": 2902.4}, {"distance_Å": 0.45, "r²SCAN": 1691.0, "LDA": 1683.7, "PBE0": 1689.3, "ωB97M-V": 1691.8, "Hartree–Fock": 1692.1, "MP2": 1692.6, "CCSD(T)": 1691.3, "ZBL": 1842.7, "Kr–C": 1898.0, "Molière": 2182.0}, {"distance_Å": 0.5, "r²SCAN": 1176.6, "LDA": 1170.7, "PBE0": 1175.4, "ωB97M-V": 1177.9, "Hartree–Fock": 1177.3, "MP2": 1177.5, "CCSD(T)": 1176.7, "ZBL": 1359.0, "Kr–C": 1401.3, "Molière": 1669.3}, {"distance_Å": 0.6, "r²SCAN": 605.0, "LDA": 601.3, "PBE0": 604.4, "ωB97M-V": 606.4, "Hartree–Fock": 605.8, "MP2": 605.5, "CCSD(T)": 605.0, "ZBL": 778.3, "Kr–C": 802.0, "Molière": 1014.0}, {"distance_Å": 0.7, "r²SCAN": 336.3, "LDA": 333.5, "PBE0": 336.1, "ωB97M-V": 337.7, "Hartree–Fock": 338.7, "MP2": 336.4, "CCSD(T)": 336.5, "ZBL": 469.6, "Kr–C": 483.1, "Molière": 637.1}, {"distance_Å": 0.8, "r²SCAN": 196.9, "LDA": 194.4, "PBE0": 197.1, "ωB97M-V": 198.4, "Hartree–Fock": 201.7, "MP2": 196.3, "CCSD(T)": 197.5, "ZBL": 294.5, "Kr–C": 302.5, "Molière": 409.6}, {"distance_Å": 0.9, "r²SCAN": 117.9, "LDA": 115.1, "PBE0": 118.6, "ωB97M-V": 119.6, "Hartree–Fock": 125.5, "MP2": 116.2, "CCSD(T)": 119.0, "ZBL": 190.3, "Kr–C": 195.1, "Molière": 267.7}, {"distance_Å": 1.0, "r²SCAN": 69.54, "LDA": 66.66, "PBE0": 70.54, "ωB97M-V": 71.41, "Hartree–Fock": 78.73, "MP2": 68.36, "CCSD(T)": 71.32, "ZBL": 126.0, "Kr–C": 128.8, "Molière": 177.2}, {"distance_Å": 1.1, "r²SCAN": 40.29, "LDA": 37.55, "PBE0": 41.4, "ωB97M-V": 42.21, "Hartree–Fock": 49.99, "MP2": 38.58, "CCSD(T)": 41.63, "ZBL": 85.13, "Kr–C": 86.48, "Molière": 118.5}, {"distance_Å": 1.2, "r²SCAN": 23.32, "LDA": 20.58, "PBE0": 24.6, "ωB97M-V": 25.36, "Hartree–Fock": 33.7, "MP2": 21.74, "CCSD(T)": 24.58, "ZBL": 58.58, "Kr–C": 58.89, "Molière": 79.96}, {"distance_Å": 1.3, "r²SCAN": 13.29, "LDA": 10.46, "PBE0": 14.6, "ωB97M-V": 15.34, "Hartree–Fock": 22.98, "MP2": 11.61, "CCSD(T)": 14.66, "ZBL": 40.97, "Kr–C": 40.54, "Molière": 54.3}, {"distance_Å": 1.4, "r²SCAN": 7.138, "LDA": 4.319, "PBE0": 8.22, "ωB97M-V": 8.899, "Hartree–Fock": 15.87, "MP2": 5.919, "CCSD(T)": 8.172, "ZBL": 29.09, "Kr–C": 28.15, "Molière": 37.1}, {"distance_Å": 1.5, "r²SCAN": 3.384, "LDA": 0.632, "PBE0": 4.394, "ωB97M-V": 5.03, "Hartree–Fock": 11.35, "MP2": 3.045, "CCSD(T)": 4.304, "ZBL": 20.94, "Kr–C": 19.68, "Molière": 25.48}, {"distance_Å": 1.6, "r²SCAN": 1.044, "LDA": -1.527, "PBE0": 2.136, "ωB97M-V": 2.777, "Hartree–Fock": 8.372, "CCSD(T)": 2.153, "ZBL": 15.26, "Kr–C": 13.84, "Molière": 17.58}, {"distance_Å": 1.8, "r²SCAN": -1.303, "LDA": -3.361, "PBE0": -0.261, "ωB97M-V": 0.174, "Hartree–Fock": 4.597, "CCSD(T)": -0.294, "ZBL": 8.386, "Kr–C": 6.944, "Molière": 8.458}, {"distance_Å": 2.0, "r²SCAN": -1.948, "LDA": -3.791, "PBE0": -1.176, "ωB97M-V": -0.861, "Hartree–Fock": 2.776, "ZBL": 4.792, "Kr–C": 3.533, "Molière": 4.121}], "closest_approach": {"about": "The turning point of a head-on collision with that energy in the centre-of-mass frame, by interpolating each method's energies.", "values": [{"energy_eV": 1, "distance_Å": {"r²SCAN": 1.603, "LDA": 1.487, "PBE0": 1.673, "ωB97M-V": 1.715, "MP2": 1.586, "CCSD(T)": 1.671, "ZBL": 2.623, "Kr–C": 2.382, "Molière": 2.402}, "formulas'_errors_in_%_of_r²SCAN's_distance": {"ZBL": 63.7, "Kr–C": 48.6, "Molière": 49.9}, "of_the_methods_but_Hartree–Fock": {"spread_in_%_of_r²SCAN's_distance": 14.2, "against_ZBL": "all stop the atoms closer together"}}, {"energy_eV": 3, "distance_Å": {"r²SCAN": 1.514, "LDA": 1.43, "PBE0": 1.556, "ωB97M-V": 1.588, "Hartree–Fock": 1.967, "MP2": 1.502, "CCSD(T)": 1.555, "ZBL": 2.177, "Kr–C": 2.049, "Molière": 2.089}, "formulas'_errors_in_%_of_r²SCAN's_distance": {"ZBL": 43.8, "Kr–C": 35.4, "Molière": 38.0}, "of_the_methods_but_Hartree–Fock": {"spread_in_%_of_r²SCAN's_distance": 10.4, "against_ZBL": "all stop the atoms closer together"}}, {"energy_eV": 10, "distance_Å": {"r²SCAN": 1.347, "LDA": 1.306, "PBE0": 1.367, "ωB97M-V": 1.379, "Hartree–Fock": 1.541, "MP2": 1.323, "CCSD(T)": 1.366, "ZBL": 1.74, "Kr–C": 1.694, "Molière": 1.754}, "formulas'_errors_in_%_of_r²SCAN's_distance": {"ZBL": 29.1, "Kr–C": 25.7, "Molière": 30.2}, "of_the_methods_but_Hartree–Fock": {"spread_in_%_of_r²SCAN's_distance": 5.4, "against_ZBL": "all stop the atoms closer together"}}, {"energy_eV": 30, "distance_Å": {"r²SCAN": 1.154, "LDA": 1.138, "PBE0": 1.162, "ωB97M-V": 1.167, "Hartree–Fock": 1.23, "MP2": 1.144, "CCSD(T)": 1.162, "ZBL": 1.391, "Kr–C": 1.382, "Molière": 1.456}, "formulas'_errors_in_%_of_r²SCAN's_distance": {"ZBL": 20.5, "Kr–C": 19.8, "Molière": 26.2}, "of_the_methods_but_Hartree–Fock": {"spread_in_%_of_r²SCAN's_distance": 2.5, "against_ZBL": "all stop the atoms closer together"}}, {"energy_eV": 100, "distance_Å": {"r²SCAN": 0.931, "LDA": 0.926, "PBE0": 0.933, "ωB97M-V": 0.935, "Hartree–Fock": 0.948, "MP2": 0.929, "CCSD(T)": 0.934, "ZBL": 1.058, "Kr–C": 1.063, "Molière": 1.143}, "formulas'_errors_in_%_of_r²SCAN's_distance": {"ZBL": 13.6, "Kr–C": 14.1, "Molière": 22.7}, "of_the_methods_but_Hartree–Fock": {"spread_in_%_of_r²SCAN's_distance": 0.9, "against_ZBL": "all stop the atoms closer together"}}, {"energy_eV": 300, "distance_Å": {"r²SCAN": 0.721, "LDA": 0.719, "PBE0": 0.721, "ωB97M-V": 0.722, "Hartree–Fock": 0.723, "MP2": 0.721, "CCSD(T)": 0.721, "ZBL": 0.796, "Kr–C": 0.802, "Molière": 0.873}, "formulas'_errors_in_%_of_r²SCAN's_distance": {"ZBL": 10.4, "Kr–C": 11.3, "Molière": 21.1}, "of_the_methods_but_Hartree–Fock": {"spread_in_%_of_r²SCAN's_distance": 0.4, "against_ZBL": "all stop the atoms closer together"}}, {"energy_eV": 1000, "distance_Å": {"r²SCAN": 0.523, "LDA": 0.523, "PBE0": 0.523, "ωB97M-V": 0.524, "Hartree–Fock": 0.523, "MP2": 0.523, "CCSD(T)": 0.523, "ZBL": 0.554, "Kr–C": 0.559, "Molière": 0.603}, "formulas'_errors_in_%_of_r²SCAN's_distance": {"ZBL": 5.8, "Kr–C": 6.9, "Molière": 15.2}, "of_the_methods_but_Hartree–Fock": {"spread_in_%_of_r²SCAN's_distance": 0.2, "against_ZBL": "all stop the atoms closer together"}}, {"energy_eV": 3000, "distance_Å": {"r²SCAN": 0.3734, "LDA": 0.3729, "PBE0": 0.3733, "ωB97M-V": 0.3734, "Hartree–Fock": 0.3736, "MP2": 0.3735, "CCSD(T)": 0.3735, "ZBL": 0.3767, "Kr–C": 0.3803, "Molière": 0.3944}, "formulas'_errors_in_%_of_r²SCAN's_distance": {"ZBL": 0.9, "Kr–C": 1.8, "Molière": 5.6}, "of_the_methods_but_Hartree–Fock": {"spread_in_%_of_r²SCAN's_distance": 0.2, "against_ZBL": "all stop the atoms closer together"}}]}, "momentum_transfer_cross_section": {"about": "The classical scattering integral of 1 − cos θ over the impact area, at that energy in the centre-of-mass frame, by our own quadrature. A calculated curve counts only where it's positive, so the pair's attraction is left out. The nuclear stopping is the energy that the moving atom loses to one at rest, integrated over the impact area, and so is that area times half its loss in a head-on collision. It's for the elements' mean masses, and leaves out electronic stopping.", "values": [{"energy_eV": 100, "area_Å²": {"r²SCAN": 3.14, "LDA": 3.1, "PBE0": 3.15, "ωB97M-V": 3.16, "MP2": 3.11, "CCSD(T)": 3.16, "ZBL": 4.16, "Kr–C": 4.19, "Molière": 4.78}, "formulas'_errors_in_%_of_r²SCAN's_area": {"ZBL": 32.6, "Kr–C": 33.5, "Molière": 52.1}, "nuclear_stopping": {"Co on Ni": {"energy_in_the_laboratory_eV": 200, "eV_Å²": {"r²SCAN": 315.0, "ZBL": 417.0}}, "Ni on Co": {"energy_in_the_laboratory_eV": 200, "eV_Å²": {"r²SCAN": 313.0, "ZBL": 415.0}}}}, {"energy_eV": 300, "area_Å²": {"r²SCAN": 1.97, "LDA": 1.96, "PBE0": 1.97, "ωB97M-V": 1.97, "MP2": 1.96, "CCSD(T)": 1.97, "ZBL": 2.43, "Kr–C": 2.46, "Molière": 2.9}, "formulas'_errors_in_%_of_r²SCAN's_area": {"ZBL": 23.5, "Kr–C": 25.4, "Molière": 47.5}, "nuclear_stopping": {"Co on Ni": {"energy_in_the_laboratory_eV": 601, "eV_Å²": {"r²SCAN": 591.0, "ZBL": 730.0}}, "Ni on Co": {"energy_in_the_laboratory_eV": 599, "eV_Å²": {"r²SCAN": 589.0, "ZBL": 727.0}}}}, {"energy_eV": 1000, "area_Å²": {"r²SCAN": 1.06, "LDA": 1.06, "PBE0": 1.06, "ωB97M-V": 1.06, "MP2": 1.06, "CCSD(T)": 1.06, "ZBL": 1.23, "Kr–C": 1.25, "Molière": 1.48}, "formulas'_errors_in_%_of_r²SCAN's_area": {"ZBL": 16.0, "Kr–C": 18.2, "Molière": 39.6}, "nuclear_stopping": {"Co on Ni": {"energy_in_the_laboratory_eV": 2004, "eV_Å²": {"r²SCAN": 1060.0, "ZBL": 1230.0}}, "Ni on Co": {"energy_in_the_laboratory_eV": 1996, "eV_Å²": {"r²SCAN": 1060.0, "ZBL": 1220.0}}}}, {"energy_eV": 3000, "area_Å²": {"r²SCAN": 0.565, "LDA": 0.564, "PBE0": 0.565, "ωB97M-V": 0.565, "MP2": 0.566, "CCSD(T)": 0.565, "ZBL": 0.597, "Kr–C": 0.609, "Molière": 0.685}, "formulas'_errors_in_%_of_r²SCAN's_area": {"ZBL": 5.5, "Kr–C": 7.8, "Molière": 21.1}, "nuclear_stopping": {"Co on Ni": {"energy_in_the_laboratory_eV": 6012, "eV_Å²": {"r²SCAN": 1700.0, "ZBL": 1790.0}}, "Ni on Co": {"energy_in_the_laboratory_eV": 5988, "eV_Å²": {"r²SCAN": 1690.0, "ZBL": 1790.0}}}}]}, "electronic_states": {"about": "In r²SCAN. The screening is the energy as a share of the bare nuclei's repulsion. The spin is the excess of electrons with one spin over those with the other, or 2S. Where S² is well over S(S + 1), the determinant mixes several spin states, and its spin needn't be the true ground state's. Other methods' spins are given where their lowest configuration's differs. A dipole is positive if the second atom's end is. The next configuration's energy is over the lowest's, and is given only where one that was run lies within 1 eV. It has to differ in its numbers of σ, π, δ or φ electrons, or of doubly filled orbitals.", "values": [{"distance_Å": 0.25, "screening": 0.185, "electrons": "23 σ, 24 π, 8 δ", "spin": 3, "S²": 4.01, "highest_filled_level_eV": -6.32, "dipole_D": -0.31, "starts_tried": 20}, {"distance_Å": 0.3, "screening": 0.144, "electrons": "24 σ, 24 π, 7 δ", "spin": 3, "S²": 3.97, "highest_filled_level_eV": -4.17, "dipole_D": 0.71, "next_configuration_eV": 0.22, "starts_tried": 24}, {"distance_Å": 0.35, "screening": 0.114, "electrons": "23 σ, 24 π, 8 δ", "spin": 1, "S²": 0.76, "highest_filled_level_eV": -3.12, "dipole_D": -1.04, "next_configuration_eV": 0.27, "starts_tried": 15}, {"distance_Å": 0.4, "screening": 0.0909, "electrons": "25 σ, 24 π, 6 δ", "spin": 3, "S²": 3.76, "highest_filled_level_eV": -5.97, "dipole_D": -0.24, "starts_tried": 24}, {"distance_Å": 0.45, "screening": 0.0699, "electrons": "24 σ, 24 π, 7 δ", "spin": 1, "S²": 0.75, "highest_filled_level_eV": -4.71, "dipole_D": -0.61, "next_configuration_eV": 0.23, "starts_tried": 20}, {"distance_Å": 0.5, "screening": 0.054, "electrons": "25 σ, 22 π, 8 δ", "spin": 3, "S²": 3.75, "highest_filled_level_eV": -3.19, "dipole_D": -0.09, "next_configuration_eV": 0.01, "starts_tried": 20}, {"distance_Å": 0.6, "screening": 0.0333, "electrons": "25 σ, 22 π, 8 δ", "spin": 3, "S²": 3.75, "highest_filled_level_eV": -4.94, "dipole_D": -0.17, "next_configuration_eV": 0.71, "starts_tried": 13}, {"distance_Å": 0.7, "screening": 0.0216, "electrons": "25 σ, 22 π, 8 δ", "spin": 3, "S²": 3.75, "highest_filled_level_eV": -5.11, "dipole_D": -0.25, "next_configuration_eV": 0.84, "starts_tried": 12}, {"distance_Å": 0.8, "screening": 0.0145, "electrons": "25 σ, 22 π, 8 δ", "spin": 3, "S²": 3.75, "highest_filled_level_eV": -5.33, "dipole_D": -0.37, "starts_tried": 13}, {"distance_Å": 0.9, "screening": 0.00974, "electrons": "25 σ, 22 π, 8 δ", "spin": 3, "S²": 3.75, "highest_filled_level_eV": -5.17, "dipole_D": -0.84, "next_configuration_eV": 0.51, "starts_tried": 16}, {"distance_Å": 1.0, "screening": 0.00639, "electrons": "25 σ, 22 π, 8 δ", "spin": 3, "S²": 3.76, "highest_filled_level_eV": -4.33, "dipole_D": -0.57, "next_configuration_eV": 0.27, "starts_tried": 19}, {"distance_Å": 1.1, "screening": 0.00407, "electrons": "25 σ, 22 π, 8 δ", "spin": 3, "S²": 3.77, "highest_filled_level_eV": -4.1, "dipole_D": -0.09, "next_configuration_eV": 0.54, "starts_tried": 14}, {"distance_Å": 1.2, "screening": 0.00257, "electrons": "25 σ, 22 π, 8 δ", "spin": 3, "S²": 3.77, "highest_filled_level_eV": -4.03, "dipole_D": -0.11, "next_configuration_eV": 0.55, "starts_tried": 29}, {"distance_Å": 1.3, "screening": 0.00159, "electrons": "25 σ, 22 π, 8 δ", "spin": 3, "S²": 3.77, "highest_filled_level_eV": -3.81, "dipole_D": -0.29, "spin_in_other_methods": {"Hartree–Fock": 5}, "next_configuration_eV": 0.5, "starts_tried": 29}, {"distance_Å": 1.4, "screening": 0.000918, "electrons": "25 σ, 22 π, 8 δ", "spin": 3, "S²": 3.77, "highest_filled_level_eV": -3.19, "dipole_D": -0.4, "spin_in_other_methods": {"Hartree–Fock": 5}, "next_configuration_eV": 0.4, "starts_tried": 42}, {"distance_Å": 1.5, "screening": 0.000466, "electrons": "25 σ, 22 π, 8 δ", "spin": 3, "S²": 3.77, "highest_filled_level_eV": -2.78, "dipole_D": -0.38, "spin_in_other_methods": {"Hartree–Fock": 5}, "next_configuration_eV": 0.15, "starts_tried": 42}, {"distance_Å": 1.6, "screening": 0.000154, "electrons": "25 σ, 23 π, 7 δ", "spin": 3, "S²": 3.8, "highest_filled_level_eV": -2.98, "dipole_D": -0.31, "spin_in_other_methods": {"Hartree–Fock": 5}, "next_configuration_eV": 0.08, "starts_tried": 49}, {"distance_Å": 1.8, "screening": -0.000215, "electrons": "25 σ, 23 π, 7 δ", "spin": 3, "S²": 3.8, "highest_filled_level_eV": -3.24, "dipole_D": -0.26, "spin_in_other_methods": {"Hartree–Fock": 5}, "next_configuration_eV": 0.01, "starts_tried": 49}, {"distance_Å": 2.0, "screening": -0.000358, "electrons": "26 σ, 22 π, 7 δ", "spin": 3, "S²": 3.84, "highest_filled_level_eV": -3.43, "dipole_D": -0.14, "spin_in_other_methods": {"Hartree–Fock": 5}, "next_configuration_eV": 0.04, "starts_tried": 49}]}, "convergence_with_the_basis": [{"distance_Å": 0.4, "r²SCAN_eV": {"double_zeta": 2526.0, "triple_zeta": 2475.0, "quadruple_zeta": 2472.5}, "triple_over_quadruple_in_%": 0.1}, {"distance_Å": 0.7, "r²SCAN_eV": {"double_zeta": 344.9, "triple_zeta": 336.3, "quadruple_zeta": 335.4}, "triple_over_quadruple_in_%": 0.3}, {"distance_Å": 1.2, "r²SCAN_eV": {"double_zeta": 23.84, "triple_zeta": 23.32, "quadruple_zeta": 23.32}, "triple_over_quadruple_in_%": 0.0}, {"distance_Å": 1.5, "r²SCAN_eV": {"double_zeta": 3.467, "triple_zeta": 3.384, "quadruple_zeta": 3.4}, "triple_over_quadruple_in_%": -0.5}], "against_VASP": {"about": "How close VASP's PAW files can come. These are other runs than those above: r²SCAN without spin and with Fermi smearing of 0.3 eV, for the pair and its atoms, so that both codes treat spin and occupations alike. The values are free energies. VASP had its PBE-made files, a cubic box of 11 Å and the stated cutoff. Its error is against PySCF with all electrons, and includes those of its frozen cores, its overlapping spheres, its cutoff and its box, and that of PySCF's basis. The box's reached 3.5% in tests with Cs, at 3 eV. VASP's error is given as a percentage only where the all-electron repulsion is over 3 eV. A null is a run that didn't converge or finish, as VASP's may not where its spheres overlap far.", "values": [{"distance_Å": 0.9, "all_electrons_eV": 116.1, "VASP_eV": {"Co and Ni at 400 eV": 22.37, "Co_pv and Ni_pv at 400 eV": 133.7, "Co_sv_GW and Ni_sv_GW at 900 eV": 157.8}, "error_in_%": {"Co and Ni at 400 eV": -80.7, "Co_pv and Ni_pv at 400 eV": 15.2, "Co_sv_GW and Ni_sv_GW at 900 eV": 36.0}}, {"distance_Å": 1.0, "all_electrons_eV": 67.79, "VASP_eV": {"Co and Ni at 400 eV": 14.88, "Co_pv and Ni_pv at 400 eV": 69.86, "Co_sv_GW and Ni_sv_GW at 900 eV": 82.62}, "error_in_%": {"Co and Ni at 400 eV": -78.1, "Co_pv and Ni_pv at 400 eV": 3.1, "Co_sv_GW and Ni_sv_GW at 900 eV": 21.9}}, {"distance_Å": 1.1, "all_electrons_eV": 38.76, "VASP_eV": {"Co and Ni at 400 eV": 11.49, "Co_pv and Ni_pv at 400 eV": 38.06, "Co_sv_GW and Ni_sv_GW at 900 eV": 44.3}, "error_in_%": {"Co and Ni at 400 eV": -70.3, "Co_pv and Ni_pv at 400 eV": -1.8, "Co_sv_GW and Ni_sv_GW at 900 eV": 14.3}}, {"distance_Å": 1.2, "all_electrons_eV": 21.66, "VASP_eV": {"Co and Ni at 400 eV": 8.8, "Co_pv and Ni_pv at 400 eV": 21.85, "Co_sv_GW and Ni_sv_GW at 900 eV": 23.88}, "error_in_%": {"Co and Ni at 400 eV": -59.4, "Co_pv and Ni_pv at 400 eV": 0.9, "Co_sv_GW and Ni_sv_GW at 900 eV": 10.2}}, {"distance_Å": 1.3, "all_electrons_eV": 11.61, "VASP_eV": {"Co and Ni at 400 eV": 6.1, "Co_pv and Ni_pv at 400 eV": 12.83, "Co_sv_GW and Ni_sv_GW at 900 eV": 12.51}, "error_in_%": {"Co and Ni at 400 eV": -47.5, "Co_pv and Ni_pv at 400 eV": 10.5, "Co_sv_GW and Ni_sv_GW at 900 eV": 7.7}}, {"distance_Å": 1.4, "all_electrons_eV": 5.602, "VASP_eV": {"Co and Ni at 400 eV": 3.503, "Co_pv and Ni_pv at 400 eV": 7.119, "Co_sv_GW and Ni_sv_GW at 900 eV": 6.006}, "error_in_%": {"Co and Ni at 400 eV": -37.5, "Co_pv and Ni_pv at 400 eV": 27.1, "Co_sv_GW and Ni_sv_GW at 900 eV": 7.2}}, {"distance_Å": 1.5, "all_electrons_eV": 1.926, "VASP_eV": {"Co and Ni at 400 eV": 1.264, "Co_pv and Ni_pv at 400 eV": 3.131, "Co_sv_GW and Ni_sv_GW at 900 eV": 2.133}}, {"distance_Å": 1.6, "all_electrons_eV": -0.332, "VASP_eV": {"Co and Ni at 400 eV": -0.467, "Co_pv and Ni_pv at 400 eV": 0.378, "Co_sv_GW and Ni_sv_GW at 900 eV": -0.211}}, {"distance_Å": 1.8, "all_electrons_eV": -2.445, "VASP_eV": {"Co and Ni at 400 eV": -2.389, "Co_pv and Ni_pv at 400 eV": -2.293, "Co_sv_GW and Ni_sv_GW at 900 eV": -2.393}}, {"distance_Å": 2.0, "all_electrons_eV": -2.965, "VASP_eV": {"Co and Ni at 400 eV": -2.915, "Co_pv and Ni_pv at 400 eV": -2.921, "Co_sv_GW and Ni_sv_GW at 900 eV": -2.934}}, {"distance_Å": 2.2, "all_electrons_eV": -2.847, "VASP_eV": {"Co and Ni at 400 eV": -2.808, "Co_pv and Ni_pv at 400 eV": -2.821, "Co_sv_GW and Ni_sv_GW at 900 eV": -2.823}}]}, "notes_on_the_results": {"doubts": ["The free Ni atom was run several times, for different pairs, and ended in determinants within 0.001 eV of each other, which differ in how its open shell is filled. Their highest filled levels run from -5.02 to -4.99 eV, so that level is unsure by 0.6%.", "CCSD(T) isn't given at 2 Å, where it probably missed its lowest state.", "At 1, 1.3, 1.4, 1.6 Å a coupled-cluster amplitude is over 0.25, so one determinant describes the pair poorly, and MP2 and CCSD(T) are less sure there.", "At 1.2, 1.3, 1.4 Å MP2 is over 1.5 eV and over 10% from CCSD(T), so its second order isn't enough there."]}, "run_times": ["a free atom's levels in PySCF, in r²SCAN and then Hartree–Fock, to choose its frozen core, 2 runs (1 atoms): 7 to 14 s each on 16 vCPUs (AMD EPYC).", "all-electron runs of a free atom in PySCF: a search of its configurations in r²SCAN, and then LDA, PBE0, ωB97M-V, Hartree–Fock, MP2 and CCSD(T), 2 runs (1 atoms): 123 to 148 s each on 16 vCPUs (AMD EPYC).", "all-electron runs of the pair at each distance in PySCF: a search of its configurations in r²SCAN, and then LDA, PBE0, ωB97M-V, Hartree–Fock, MP2 and CCSD(T) (2 atoms): 15,019 s on 32 vCPUs (Intel Xeon).", "a search of the pair's configurations, in all-electron Hartree–Fock in PySCF (2 atoms): 2,608 s on 16 vCPUs (AMD EPYC).", "all-electron runs of a free atom in PySCF, from each high-spin filling of its s and d orbitals: r²SCAN, LDA, PBE0, ωB97M-V, Hartree–Fock, MP2 and CCSD(T), 2 runs (1 atoms): 142 to 153 s each on 16 vCPUs (AMD EPYC, Intel Xeon).", "all-electron r²SCAN single points without spin in PySCF, of the pair and its atoms (2 atoms): 145 s on 16 vCPUs (AMD EPYC)."]}